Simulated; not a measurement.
{"formula": "LiInS2", "space_group": "Pna2_1", "property": "relaxed structure and ground state", "method": {"name": "revPBE+D3", "program": "dft", "in_general": "The crystal is relaxed with density functional theory in a plane-wave PAW code, using revPBE+D3, with spin. That is revPBE, a GGA functional, with the D3(BJ) correction for dispersion forces. DFT starts from a learned potential's guess (PET-MAD or PET-OMat) where that lies near the starting structure, and from the starting structure too where the guess goes far. A few collinear magnetic orders are tried wherever a moment survives, and the relaxation keeps the starting symmetry unless such an order lowers it. All this is at 0 K, for perfectly ordered crystals, without zero-point energy, spin–orbit coupling or a Hubbard U."}, "values": {"volume_Å3_per_atom": 21.85, "density_g_per_cm3": 3.53, "formation_energy_eV_per_atom": -0.995, "band_gap_eV": 2.44, "least_direct_gap_eV": 2.44, "magnetic_order": "none"}, "structure": {"cell": {"a": 6.844, "b": 7.924, "c": 6.445}, "sites": [["Li", "4a", 0.086, 0.1239, 0], ["In", "4a", 0.0847, 0.6253, 0.0022], ["S", "4a", 0.0848, 0.6329, 0.3862], ["S", "4a", 0.0777, 0.1181, 0.3687]], "relaxed_in": "revPBE+D3", "starting_structure": "a measured one from the Crystallography Open Database", "before_relaxation": {"space_group": "Pna2_1", "cell": {"a": 6.887, "b": 8.05, "c": 6.474}, "sites": [["Li", "4a", 0.0912, 0.1121, 0], ["In", "4a", 0.0805, 0.6256, 0.0119], ["S", "4a", 0.0802, 0.6296, 0.3923], ["S", "4a", 0.0842, 0.1263, 0.3862]]}}, "measured": ["Measured at an unlisted temperature: a = 6.887 Å, b = 8.050 Å and c = 6.474 Å (Doklady Akademii Nauk SSSR 280, 398, 1985; COD 1508502). The relaxed volume is 2.6% smaller. In the measured cell, the relaxed fractional coordinates put every atom within 0.12 Å of its measured place."], "notes_on_the_results": {"notes": ["Relaxed LiInS₂: space group Pna2_1, 16 atoms in the primitive cell, 21.85 Å³ per atom, 3.53 g/cm³", "Neighbours: Li has 4 S (2 at 2.37 and 2 at 2.38 Å) [LiS₄ tetrahedron]. In has 4 S (3 at 2.47 and 1 at 2.48 Å) [InS₄ tetrahedron]. S1 has 2 Li at 2.37 Å and 2 In at 2.47 and 2.48 Å. S2 has 2 Li at 2.38 Å and 2 In at 2.47 Å. The shortest Li–In distance is 3.92 Å, In–In 3.95 Å and Li–Li 3.95 Å.", "Formation energy: −0.995 eV per atom, from bcc Li (space group Im-3m), fcc In (space group Fm-3m, not its usual form) and orthorhombic S₈ (space group Fddd).", "Magnetism: no moments survive from a start with parallel spins.", "Band gap (revPBE+D3): 2.44 eV, direct, at Γ."]}, "run_times": {"this_calculation": ["revPBE+D3 single point, 2 runs (16 atoms): 15 s (36 k-points, spin-polarised) and 34 s (120 k-points) on 4 vCPUs.", "revPBE+D3 relaxation (16 atoms, 36 k-points, 5 steps): 35 s on 4 vCPUs (Intel Xeon).", "revPBE+D3 single point with band energies (16 atoms, 36 k-points, bands at 66 k-points): 21 s on 16 vCPUs (Intel Xeon).", "revPBE+D3 single point with band energies (16 atoms, 36 k-points, bands at 4 k-points): 7 s on 4 vCPUs (AMD EPYC).", "s-dftd3, D3 dispersion energies at several volumes (16 atoms): 2 s on 4 vCPUs (AMD EPYC).", "Together these used 12 vCPU-minutes."]}}